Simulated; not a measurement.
{"formula": "IrO2", "space_group": "Pa-3", "property": "surface energy and work function", "of": {"face": "(1 1 0)", "termination": "O, with Ir2O2 at 0.69 Å beneath it as cut"}, "method": {"name": "r²SCAN on a slab", "program": "dft", "known_error": "In our r²SCAN tests on four faces of Fe and Ni, work functions were 0.25 to 1.0 eV too low, and Fe's mean surface energy matched measurement; other magnets' are untested."}, "notes": ["The slab was started in the crystal's magnetic order, and no other was tried at the face.", "The surface stress is rough: in our test on one face of a metal, it went from 0.8 to 1.9 N/m with the mesh and the thickness.", "The cut breaks 17.8 Ir–O (2.00 Å) bonds per nm², for the two new faces together.", "The slab is bare and stoichiometric. A learned potential (PET-OMat) chose its cut and starting positions, from which r²SCAN relaxed it. A reconstruction may have been missed, and no other thickness was tried.", "The values leave out spin–orbit coupling.", "The remaining notes are on the crystal's structure and ground state.", "A real form can lie above another if it is made at high pressure or temperature. DFT can also misrank two forms, as r²SCAN puts rutile above anatase, and hcp Co above bcc.", "Without a U, r²SCAN can turn an insulating oxide or halide with moments into a metal.", "r²SCAN can give a metal moments that are too large, or that the real one lacks, and can choose the wrong order."], "caution": "The crystal's structure or ground state is in some doubt; see the notes after the results.", "structure": {"cell": {"a": 4.884}, "sites": [["Ir", "4a", 0, 0, 0], ["O", "8c", 0.3494, 0.3494, 0.3494]], "relaxed_in": "r²SCAN", "starting_structure": "a calculated one from the Materials Project", "slab": {"atoms": 36, "thickness_A": 10.4, "surface_cell": {"a": 4.88, "b": 6.91, "gamma": 90.0}}}, "values": {"surface_energy_J_per_m2": 2.31, "work_function_eV": 5.29, "tensile_surface_stress_averaged_over_directions_N_per_m": 0.3, "outer_atoms_move_out_from_slab_middle_A": {"O": -0.02}}, "ground_state": {"method": "r²SCAN", "program": "dft", "energy_above_hull_meV_per_atom": 82, "magnetic_order": "ferromagnetic"}, "notes_on_the_results": {"notes": ["The remaining notes are on the crystal's structure and ground state.", "The crystal lies 82 meV per atom above another structure of this formula, a measured one (COD 2101854) in space group P4_2/mnm.", "Spin–orbit coupling takes the ground state's density of states at the Fermi level from 0.48 to 0.60 per eV per atom."]}, "run_times": {"this_property": ["The learned potential PET-OMat, first guess at the structure, which DFT may not use (12 atoms): 9 s on 4 vCPUs (Intel Xeon).", "The learned potential PET-OMat, screening and relaxations of candidate slabs, 3 runs (at most 96 atoms): from 70 s (1 face) to 3.2 min (8 faces) on 16 vCPUs (AMD EPYC), summing to 5.7 min.", "r²SCAN relaxation in a fixed cell, 3 runs (spin-polarised, cell with vacuum): from 53 s (48 atoms, 36 k-points, 5 steps) to 3.9 min (36 atoms, 64 k-points, 7 steps) on 16 vCPUs, summing to 7.5 min.", "r²SCAN single point, 6 runs (spin-polarised): from 29 s (12 atoms, 2,016 k-points) to 3.9 min (36 atoms, 96 k-points, cell with vacuum) on 16 vCPUs, summing to 8.9 min.", "Together these used 5.9 vCPU-hours.", "These runs were for 3 cuts of its faces together."]}}